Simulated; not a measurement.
{"formula": "Sr2Au8Bi", "space_group": "C2/m", "property": "electric field gradients and quadrupole couplings", "method": {"name": "r²SCAN", "program": "dft", "known_error": "These runs use's own PAW data, which differ from the ground state's."}, "notes": ["Spin–orbit coupling is left out, which can move the gradients at and beside Au and Bi. In our tests it moved some heavy elements' by next to nothing, and Bi's in Bi₂Se₃ by over half."], "structure": {"cell": {"a": 5.7, "b": 18.46, "c": 5.427, "beta": 120.49}, "sites": [["Sr", "4g", 0, 0.1569, 0], ["Au", "4h", 0, 0.2469, 0.5], ["Au", "4i", 0.302, 0, 0.1802], ["Au", "8j", 0.1353, 0.3733, 0.3042], ["Bi", "2c", 0, 0, 0.5]], "relaxed_in": "r²SCAN", "starting_structure": "a calculated one from the Alexandria database"}, "values": {"sites": {"Sr": {"Vzz_1e21_V_per_m2": 3.56, "asymmetry": 0.78, "isotope": "87Sr", "quadrupole_coupling_size_MHz": 26.3, "highest_NQR_line_MHz": 4.16}, "Au1": {"Vzz_1e21_V_per_m2": 34.5, "asymmetry": 0.16, "isotope": "197Au", "quadrupole_coupling_size_MHz": 457, "highest_NQR_line_MHz": 229}, "Au2": {"Vzz_1e21_V_per_m2": -11.2, "asymmetry": 0.31, "isotope": "197Au", "quadrupole_coupling_size_MHz": 148, "highest_NQR_line_MHz": 75.2}, "Au3": {"Vzz_1e21_V_per_m2": -14.2, "asymmetry": 0.37, "isotope": "197Au", "quadrupole_coupling_size_MHz": 188, "highest_NQR_line_MHz": 96.1}, "Bi": {"Vzz_1e21_V_per_m2": -44.2, "asymmetry": 0.2, "Vzz_axis": "along b", "isotope": "209Bi", "quadrupole_coupling_size_MHz": 451, "highest_NQR_line_MHz": 74.9}}}, "ground_state": {"method": "r²SCAN", "program": "dft", "energy_above_hull_meV_per_atom": 83, "magnetic_order": "none"}, "notes_on_the_results": {"notes": ["The gradients are for atoms at rest. Vzz is the tensor's principal value of largest size. A coupling is the size of eQVzz/h, for the isotope's tabulated quadrupole moment Q (Stone, IAEA, INDC(NDS)-0833, 2021, and for Bi arXiv:2503.19488). A site's number counts its element's sites in the structure's order.", "By Löwdin's projections in the DFT code, Bi's p orbital along the axis of Vzz holds 1.20 electrons, and the two across it 1.05 each on average. These counts move charge from anions to cations, so they compare only between sites with like neighbours, and to about 0.03 electron. In our tests an imbalance of under 0.2 electron followed the gradient poorly.", "The gradient at Au1, Au2 and Au3 is less sure than the known error says. Those of linear gold(I) were 11 to 38% too small, and those of square-planar gold(III) up to 1.9 mm/s off, most of all where the measured one is near zero.", "At Sr, Au1, Au2 and Au3, a coarser mesh of k-points may change the gradient by up to a quarter, or by 0.04 × 10²¹ V/m² where it is small."]}, "run_times": {"this_property": ["r²SCAN single point with electric field gradients (11 atoms, 768 k-points): 29 s on 16 vCPUs (Intel Xeon).", "r²SCAN single point with electric field gradients on a coarser k-mesh as a check (11 atoms, 384 k-points): 1.7 min on 4 vCPUs (Intel Xeon).", "r²SCAN single point (11 atoms, 384 k-points): 18 s on 16 vCPUs (AMD EPYC).", "Together these used 19 vCPU-minutes."]}}